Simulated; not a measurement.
{"formula": "C", "space_group": "Fd-3m", "property": "point defect", "of": {"defect": "Zn on C's site"}, "method": {"name": "HSE06 supercell at one k-point, with the atoms relaxed from where r²SCAN left them after a search in PBEsol, and corrected for its size, with r²SCAN's changes of energy in a larger supercell of 280 atoms", "program": "VASP 6.6.1, with our DFT code for the band gap and the permittivities, and pydefect 0.10.1 for the correction", "known_error": "This sort of defect wasn't checked systematically, but donors' levels deeper than 0.1 eV were 0.3 eV from measured ones on average, and anion vacancies' 0.5 eV; those tests had no larger supercell and no relaxation in the hybrid. This method failed a later check on impurities of many sorts, though it would have passed without the cases in Ge. It missed 11 of 52 measured levels, and we allowed at most a fifth. With each missed one put at a band edge, it was off by 17% of the gap on average, and a guess of mid-gap by 24%. That leaves out 54 more, which it hadn't settled or hadn't been run for. Of the 33 in hosts other than Ge it missed 2, and was off by 9%, against that guess's 24%."}, "notes": ["Each charge's spin was chosen at a k-point that splits degenerate levels, and in PBEsol unless another came close there, so a higher one may be the true one. Only the nearest neighbours are listed, so longer bonds may be left out.", "The remaining notes are on the crystal's structure and ground state.", "A real form can lie above another if it is made at high pressure or temperature. DFT can also misrank two forms, as r²SCAN puts rutile above anatase, and hcp Co above bcc.", "The gap in r²SCAN is typically 20 to 30% too narrow, by our tests."], "caution": "Some of these results are doubtful; see the notes after them.", "structure": {"origin_choice": 2, "cell": {"a": 3.56}, "sites": [["C", "8a", 0.125, 0.125, 0.125]], "relaxed_in": "r²SCAN", "starting_structure": "a measured one from the Crystallography Open Database"}, "values": {"host_band_gap_eV": 5.3, "stable_charges": [1, 0, -1, -2], "further_charges_may_be_stable": true, "transition_levels": [{"charges": "+1/0", "above_valence_band_eV": 1.05, "below_conduction_band_eV": 4.26}, {"charges": "0/-1", "above_valence_band_eV": 1.96, "below_conduction_band_eV": 3.34}, {"charges": "-1/-2", "above_valence_band_eV": 3.07, "below_conduction_band_eV": 2.23}]}, "ground_state": {"method": "r²SCAN", "program": "our DFT code", "energy_above_hull_meV_per_atom": 113, "magnetic_order": "none"}, "notes_on_the_results": {"notes": ["Charges from +4 to −2 were calculated, in a supercell of 128 atoms whose images lie 10.1 Å apart. There, at one mean-value k-point, away from Γ, VASP relaxed 21 defect structures with PBEsol, and then, with r²SCAN, the best at each charge that the defect held. A relaxation stops, often at its first step in the second functional, once it is predicted to gain under 4 meV more in the first or 8 meV in the second, and that gain is counted. One that runs out of steps may have up to 50 meV left. The size correction (after Kumagai and Oba) uses a static permittivity of 5.8.", "VASP then relaxed the perfect cell and seven of the defect's structures in HSE06, on the same lattice. The perfect cell's atoms hardly moved. The valence-band top is the perfect cell's highest level, moved by r²SCAN's step from its k-point to the true top, and the gap of 5.3 eV is HSE06's by our DFT code.", "With r²SCAN, VASP also relaxed the states that are stable or nearly so in a larger supercell, of 280 atoms whose images lie 12.8 Å apart, and corrected them likewise. That changed their energies by −0.19 eV at +1, +0.04 eV at 0, −0.12 eV at −1 and −0.41 eV at −2. HSE06 wasn't run in that cell, and its energies at those charges are given the same changes. A still larger cell might move a level by up to as much again, either way.", "Not every state passed its checks in the larger supercell: at a charge of +2, a carrier that was held in the first cell didn't stay localised there. So that cell gives no settled energy at a charge of +2. Any figure for that charge is only rough, and takes its change from the nearest states that passed, as −0.19 eV at +2.", "As the Fermi level rises through the gap, the defect's charge goes from +1 to 0, then −1, then −2. (+1/0) lies 1.05 eV above the valence-band top and 4.26 eV below the conduction-band bottom. (0/−1) lies 1.96 eV above the valence-band top and 3.34 eV below the conduction-band bottom. (−1/−2) lies 3.07 eV above the valence-band top and 2.23 eV below the conduction-band bottom.", "At a charge of −2, it has 4 C at 1.79 Å, where C had 4 C at 1.54 Å. At a charge of −1, with one unpaired electron and 68% of the atoms' spin on two C and one Zn, it has 4 C at 1.77 to 1.82 Å, where C had 4 C at 1.54 Å. At a charge of 0, with two unpaired electrons and 57% of the atoms' spin on one Zn and two C, it has 4 C at 1.78 to 1.84 Å, where C had 4 C at 1.54 Å. At a charge of +1, with three unpaired electrons and 68% of the atoms' spin on one Zn and four C, it has 4 C at 1.82 Å, where C had 4 C at 1.54 Å.", "The defect's own relaxation in HSE06 gained 0.07 eV at +4, 0.03 eV at +3, 0.02 eV at +2, 0.01 eV at +1, 0.01 eV at 0, 0.01 eV at −1 and 0.02 eV at −2.", "No figures are given for its capture of a hole at a charge of −2, since the larger supercell changed the energies of the two charges very unequally, but the atoms' relaxation between them was calculated only in the smaller one.", "In r²SCAN another spin lay about as low at a charge of +1. The hybrid wasn't run with that spin, so such a charge may be more stable than it seems here.", "HSE06 often makes so wide a gap too narrow, by a few tenths of an eV or, in the widest, by over 2 eV, so levels may lie further from one edge or both than is given, and one just inside the true gap may be missed.", "The functionals HSE06 and DD-RSH-CAM agree that this defect can turn positive (a donor level) or negative (an acceptor level), and that it is stable at a charge of +1, 0, −1 and −2. A level counts here however deep it is, and needn't dope the crystal. Further charges may be stable in each. The defect has no settled list of charges in r²SCAN. Of the levels that can be compared, (−1/−2) differs most: r²SCAN, HSE06 and DD-RSH-CAM put it 61%, 58% and 58% of the way up their gaps, and differ by 3% of the gap. Levels that aren't settled in r²SCAN are left out of this comparison, and the functionals may differ more on those. These results aren't independent: each hybrid starts from r²SCAN's structures and spins and tries no other charge, and r²SCAN takes HSE06's band edges.", "The remaining notes are on the crystal's structure and ground state.", "Another structure of this formula, a measured one (COD 1200018) in space group R-3m, whose strongest bonds, judged by their lengths, form layers, lies 113 meV per atom below the crystal."]}, "run_times": {"this_property": ["Our DFT code, r²SCAN single point (2 atoms, 9×9×9 k-mesh): 3 s on 4 vCPUs (AMD EPYC).", "Our DFT code, HSE06 single point with band energies (2 atoms, 432 k-points, bands at 2 k-points): 3 s on 16 vCPUs (Intel Xeon).", "Our DFT code, r²SCAN single point with band energies (2 atoms, 12×12×12 k-mesh, bands at 4 k-points): 2 s on 4 vCPUs (AMD EPYC).", "Our DFT code, r²SCAN DFPT Γ-point phonons, permittivity and Born charges with their ground state (2 atoms, 9×9×9 k-mesh, further k-points of its own for the field's response): 4 s on 4 vCPUs (AMD EPYC).", "pydefect, finite-size charge corrections, 37 runs: 1 to 4 s each on 4 vCPUs (AMD EPYC), summing to 83 s.", "Its runs, timed or not, include those on the perfect crystal, and the semilocal search for the defect's structures."]}}